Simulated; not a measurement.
{"formula": "Li2CrO4", "space_group": "R-3", "property": "electric field gradients and quadrupole couplings", "method": {"name": "r²SCAN", "program": "dft", "known_error": "In our tests on 74 crystals, 83 quadrupole couplings of various elements lay typically 10% from the measured ones, and within 25% four times in five, though small ones can be far off."}, "notes": ["The gradients are for atoms at rest. Vzz is the tensor's principal value of largest size. A coupling is the size of eQVzz/h, for the isotope's tabulated quadrupole moment Q (Stone, IAEA, INDC(NDS)-0833, 2021). A site's number counts its element's sites in the structure's order.", "The remaining notes are on the crystal's structure and ground state.", "In a chromate or an alkali metal's vanadate, the gap in r²SCAN can be too wide, as four were by 15 to 23% in our tests."], "caution": "Some of these results are doubtful; see the notes after them.", "structure": {"cell": {"a": 13.947, "c": 9.311}, "sites": [["Li", "18f", 0.0164, 0.2086, 0.0853], ["Li", "18f", 0.0183, 0.2127, 0.4173], ["Cr", "18f", 0.0135, 0.2104, 0.7503], ["O", "18f", 0.0044, 0.3231, 0.751], ["O", "18f", 0.0767, 0.2056, 0.8963], ["O", "18f", 0.0806, 0.2088, 0.6062], ["O", "18f", 0.1035, 0.216, 0.2516]], "relaxed_in": "r²SCAN", "starting_structure": "a measured one from the Crystallography Open Database"}, "values": {"sites": {"Li1": {"Vzz_1e21_V_per_m2": -0.027, "asymmetry": 0.73, "Vzz_axis": "at 51° to its shortest bond (to O)", "isotope": "7Li", "quadrupole_coupling_size_MHz": 0.026, "highest_NQR_line_MHz": 0.014}, "Li2": {"Vzz_1e21_V_per_m2": 0.04, "asymmetry": 0.95, "Vzz_axis": "at right angles to c", "isotope": "7Li", "quadrupole_coupling_size_MHz": 0.038, "highest_NQR_line_MHz": 0.022}, "Cr": {"Vzz_1e21_V_per_m2": 1.0, "asymmetry": 0.28, "isotope": "53Cr", "quadrupole_coupling_size_MHz": 3.62, "highest_NQR_line_MHz": 1.83}, "O1": {"Vzz_1e21_V_per_m2": 4.02, "asymmetry": 0.1, "isotope": "17O", "quadrupole_coupling_size_MHz": 2.49, "highest_NQR_line_MHz": 0.745}, "O2": {"Vzz_1e21_V_per_m2": 3.68, "asymmetry": 0.09, "isotope": "17O", "quadrupole_coupling_size_MHz": 2.28, "highest_NQR_line_MHz": 0.682}, "O3": {"Vzz_1e21_V_per_m2": 3.68, "asymmetry": 0.17, "isotope": "17O", "quadrupole_coupling_size_MHz": 2.28, "highest_NQR_line_MHz": 0.68}, "O4": {"Vzz_1e21_V_per_m2": 3.71, "asymmetry": 0.26, "isotope": "17O", "quadrupole_coupling_size_MHz": 2.3, "highest_NQR_line_MHz": 0.68}}}, "ground_state": {"method": "r²SCAN", "program": "dft", "energy_above_hull_meV_per_atom": 0, "magnetic_order": "none"}, "notes_on_the_results": {"notes": ["Where the asymmetry is near 1, Vzz's sign and axis say little."]}, "run_times": {"this_property": ["r²SCAN single point with electric field gradients (42 atoms, 100 k-points): 13 s on 16 vCPUs (AMD EPYC)."]}}